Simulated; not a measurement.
{"formula": "C7H7CuINO", "space_group": "P2_12_12_1", "property": "electric field gradients and quadrupole couplings", "method": {"name": "r²SCAN+rVV10", "program": "dft", "known_error": "In our tests on 74 crystals, 83 quadrupole couplings of various elements lay typically 10% from the measured ones, and within 25% four times in five, though small ones can be far off."}, "notes": ["The gradients are for atoms at rest. Vzz is the tensor's principal value of largest size. A coupling is the size of eQVzz/h, for the isotope's tabulated quadrupole moment Q (Stone, IAEA, INDC(NDS)-0833, 2021). A site's number counts its element's sites in the structure's order.", "Spin–orbit coupling is left out, which can move the gradients at and beside I. In our tests it moved some heavy elements' by next to nothing, and Bi's in Bi₂Se₃ by over half.", "Our tests had no ²H, and no ¹⁴N in a molecule. Where water or a CH₃, NH₃ or NH₄ group turns, a measured coupling is an average, and can be far smaller.", "The remaining notes are on the crystal's structure and ground state.", "r²SCAN binds monovalent Cu in halides too weakly against divalent Cu and the metal, by 0.3 to 0.5 eV for each Cu atom in our tests against measurement. So it makes the real CuCl, CuBr and CuI unstable, and halides with less Cu too stable.", "r²SCAN+rVV10 puts Cu's and Ag's filled d levels too high, so such a compound's gap is typically 0.6 to 1.1 eV too narrow, and can close."], "caution": "Some of these results are doubtful; see the notes after them.", "values": {"sites": {"N": {"Vzz_1e21_V_per_m2": -7.16, "asymmetry": 0.34, "isotope": "14N", "quadrupole_coupling_size_MHz": 3.54, "highest_NQR_line_MHz": 2.95}, "H1": {"Vzz_1e21_V_per_m2": 2.83, "asymmetry": 0.06, "isotope": "2H", "quadrupole_coupling_size_MHz": 0.195, "highest_NQR_line_MHz": 0.149}, "H2": {"Vzz_1e21_V_per_m2": 2.8, "asymmetry": 0.02, "isotope": "2H", "quadrupole_coupling_size_MHz": 0.194, "highest_NQR_line_MHz": 0.146}, "H3": {"Vzz_1e21_V_per_m2": 2.77, "asymmetry": 0.08, "isotope": "2H", "quadrupole_coupling_size_MHz": 0.191, "highest_NQR_line_MHz": 0.147}, "H4": {"Vzz_1e21_V_per_m2": 2.78, "asymmetry": 0.03, "isotope": "2H", "quadrupole_coupling_size_MHz": 0.192, "highest_NQR_line_MHz": 0.145}, "H5": {"Vzz_1e21_V_per_m2": 2.7, "asymmetry": 0.04, "isotope": "2H", "quadrupole_coupling_size_MHz": 0.187, "highest_NQR_line_MHz": 0.142}, "H6": {"Vzz_1e21_V_per_m2": 2.83, "asymmetry": 0.07, "isotope": "2H", "quadrupole_coupling_size_MHz": 0.196, "highest_NQR_line_MHz": 0.15}, "H7": {"Vzz_1e21_V_per_m2": 2.75, "asymmetry": 0.03, "isotope": "2H", "quadrupole_coupling_size_MHz": 0.19, "highest_NQR_line_MHz": 0.144}, "Cu": {"Vzz_1e21_V_per_m2": -5.38, "asymmetry": 0.44, "Vzz_axis": "towards a neighbouring N", "isotope": "63Cu", "quadrupole_coupling_size_MHz": 28.6, "highest_NQR_line_MHz": 14.8}, "C1": {"Vzz_1e21_V_per_m2": 2.94, "asymmetry": 0.87}, "C2": {"Vzz_1e21_V_per_m2": 3.28, "asymmetry": 0.03}, "C3": {"Vzz_1e21_V_per_m2": -0.77, "asymmetry": 0.72}, "C4": {"Vzz_1e21_V_per_m2": 3.08, "asymmetry": 0.3}, "C5": {"Vzz_1e21_V_per_m2": 3.58, "asymmetry": 0.14}, "C6": {"Vzz_1e21_V_per_m2": 2.93, "asymmetry": 0.9}, "C7": {"Vzz_1e21_V_per_m2": 5.06, "asymmetry": 0.17}, "O": {"Vzz_1e21_V_per_m2": -18.5, "asymmetry": 0.32, "isotope": "17O", "quadrupole_coupling_size_MHz": 11.4, "highest_NQR_line_MHz": 3.36}, "I": {"Vzz_1e21_V_per_m2": 26.9, "asymmetry": 0.86, "isotope": "127I", "quadrupole_coupling_size_MHz": 448, "highest_NQR_line_MHz": 121}}}, "structure": {"cell": {"a": 3.95, "b": 8.152, "c": 25.823}, "sites": [["N", "4a", -0.0277, 0.069, 0.0928], ["H", "4a", 0.1634, 0.1697, 0.3841], ["H", "4a", 0.1704, 0.0173, 0.3017], ["H", "4a", 0.2707, 0.3862, 0.4484], ["H", "4a", 0.1488, -0.032, 0.7088], ["H", "4a", 0.1873, 0.4943, 0.1587], ["H", "4a", 0.2781, 0.7669, 0.6402], ["H", "4a", 0.2826, 0.5493, 0.7264], ["Cu", "4a", -0.0688, 0.2333, 0.0354], ["C", "4a", 0.1356, 0.4138, 0.4129], ["C", "4a", -0.074, 0.7929, 0.1236], ["C", "4a", 0.1049, 0.5312, 0.1975], ["C", "4a", 0.106, 0.832, 0.1684], ["C", "4a", 0.2912, 0.0058, 0.675], ["C", "4a", 0.1373, 0.1073, 0.1368], ["C", "4a", 0.2057, 0.7054, 0.2073], ["O", "4a", 0.1237, 0.2554, 0.7448], ["I", "4a", -0.0608, 0.055, 0.9511]], "relaxed_in": "r²SCAN+rVV10", "starting_structure": "a measured one from the Crystallography Open Database"}, "ground_state": {"method": "r²SCAN+rVV10", "program": "dft", "energy_above_hull_meV_per_atom": 218, "magnetic_order": "none"}, "notes_on_the_results": {"notes": ["By Löwdin's projections, Cu's d orbitals hold 9.84 electrons, and dxy + dx²−y² − (dxz + dyz)/2 − dz² is +0.02, with z along the axis of Vzz. These counts move charge from anions to cations, so they compare only between sites with like neighbours, and to about 0.03 electron. A positive imbalance makes Vzz more positive, but uneven p orbitals, which aren't counted, often outweigh it.", "Where the asymmetry is near 1, Vzz's sign and axis say little.", "The remaining notes are on the crystal's structure and ground state.", "The crystal's relaxation moved far from the starting structure.", "Its volume ends 8% smaller than in the measured structure from which it began. The calculation leaves out thermal and zero-point expansion."]}, "run_times": {"this_property": ["r²SCAN+rVV10 single point with electric field gradients (72 atoms, 56 k-points): 66 s on 16 vCPUs (AMD EPYC).", "r²SCAN+rVV10 single point (72 atoms, 56 k-points): 75 s on 16 vCPUs (AMD EPYC).", "Together these used 38 vCPU-minutes."]}}